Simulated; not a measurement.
{"formula": "ErPd2Si2", "space_group": "I4/mmm", "property": "plasma frequency and Fermi velocity", "method": {"name": "r²SCAN", "program": "Our DFT code and BoltzTraP2 26.3.1", "known_error": "In our tests on 28 metals, its plasma frequencies missed the measured ones by 13% in the median and were mostly too high, most of all in the magnets Fe and FeSn, at 1.7 and 2.6 times the measured."}, "notes": ["BoltzTraP2 interpolated the bands from 264 irreducible k-points. The sums over the Fermi surface are at 300 K, without spin–orbit coupling. The plasma frequency is Drude's, unscreened. All electrons are taken to have one mean free path λ, which isn't calculated. Correlations that make electrons heavier are left out.", "The remaining notes are on the crystal's structure and ground state.", "Er is calculated as trivalent, with its 4f electrons held in the core, so their moment and levels are left out. Its PAW file is pslibrary's, regenerated with an added f projector that was set by agreement with VASP."], "structure": {"cell": {"a": 4.108, "c": 9.902}, "sites": [["Er", "2a", 0, 0, 0], ["Pd", "4d", 0, 0.5, 0.25], ["Si", "4e", 0, 0, 0.3838]], "relaxed_in": "r²SCAN", "starting_structure": "a measured one from the Crystallography Open Database"}, "values": {"plasma_frequency_eV": 5.62, "rms_fermi_velocity_1e5_m_per_s": 6.99, "resistivity_times_mean_free_path_1e-16_ohm_m2": 11.1, "lowest_plasma_frequency_eV": 4.79, "highest_plasma_frequency_eV": 6.99, "resistivity_times_mean_free_path_along_best_axis_1e-16_ohm_m2": 7.59, "resistivity_times_mean_free_path_along_worst_axis_1e-16_ohm_m2": 14.5}, "ground_state": {"method": "r²SCAN", "program": "our DFT code", "energy_above_hull_meV_per_atom": 0, "magnetic_order_without_4f_moments": "none"}, "notes_on_the_results": {"notes": ["The plasma frequency is 4.79 eV in the ab plane and 6.99 along c, with a root mean square of 5.62.", "The resistivity times λ is 14.5 × 10⁻¹⁶ Ω m² in the ab plane and 7.59 along c, with a harmonic mean of 11.1."]}, "run_times": {"this_property": ["Our DFT code, r²SCAN single point with band energies, 3 runs (5 atoms, 512 k-points): from 8 s (bands at 89 k-points) to 12 s (bands at 264 k-points) on 4 vCPUs (AMD EPYC), summing to 31 s.", "BoltzTraP2, band interpolation and Boltzmann transport, 2 runs (5 atoms, 3 bands): 5 s (264 irreducible k-points) and 6 s (89 irreducible k-points) on 4 vCPUs (AMD EPYC).", "Together these used 2.8 vCPU-minutes."]}}